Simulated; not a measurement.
{"formula": "AgP3Se6", "space_group": "C2", "property": "second-order optical susceptibility", "method": {"name": "r²SCAN perturbation theory to third order, for the electrons at low frequency with the ions held, on the structure from r²SCAN+rVV10", "program": "The DFT code, with our own scripts for the figures over directions", "known_error": "In our tests on CdTe, ZnGeP₂, GaAs and ZnO, whose gaps in r²SCAN are under 1.5 eV, the largest entries were 1.2, 1.2, 1.35 and 3.2 times those measured with infrared light (ZnO's by Zu et al., arXiv:2304.14532), and a smaller entry was far rougher."}, "notes": ["The response has local fields but no excitons, and keeps r²SCAN's own gap, which is about 1.2 eV on its k-mesh, though a mesh can miss the band edges.", "d is half of χ⁽²⁾, in Voigt's notation with x along a, y along b and z normal to both. Symmetry, and Kleinman's at low frequency, gives the entries that aren't listed, and all change sign in the inverted crystal.", "A powder's d is Kurtz and Perry's root mean square over orientations, which ignores phase matching. The largest d is a size, without its sign.", "The remaining notes are on the crystal's structure and ground state.", "r²SCAN+rVV10 puts Cu's and Ag's filled d levels too high, so such a compound's gap is typically 0.6 to 1.1 eV too narrow, and can close."], "caution": "The crystal's structure or ground state is in some doubt; see the notes after the results.", "values": {"powder_d_pm_per_V": 58.8, "largest_d_with_pump_and_harmonic_polarised_alike_pm_per_V": 113, "light_polarised_for_that_d": "along b", "d_pm_per_V": {"d22": 113, "d16": 36.9, "d14": 18.5, "d23": -13.1}, "refractive_indices_for_light_polarised": {"at θ = 1° from z and φ = 0° from x": 2.526, "along b": 3.403, "at θ = 89° from z and φ = 180° from x": 3.504}, "miller_ratio_pm_per_V": 0.079}, "structure": {"cell": {"a": 6.254, "b": 11.385, "c": 6.98, "beta": 105.9}, "sites": [["Ag", "2a", 0, 0, 0], ["P", "2a", 0, 0.3367, 0], ["P", "4c", 0.0501, 0.6828, 0.1655], ["Se", "4c", 0.2197, 0.5225, 0.2793], ["Se", "4c", 0.2402, 0.341, 0.747], ["Se", "4c", 0.224, 0.1976, 0.2397]], "relaxed_in": "r²SCAN+rVV10", "starting_structure": "a calculated one, made by putting other elements into a structure from the Materials Project or the Crystallography Open Database and relaxing it with the learned potential PET-OMat"}, "ground_state": {"method": "r²SCAN+rVV10", "program": "dft", "energy_above_hull_meV_per_atom": 13, "magnetic_order": "none"}, "notes_on_the_results": {"notes": ["Miller's ratio is the powder's d over the cube of the mean linear susceptibility. The run bounds its own numerical error at 0.09 pm/V in an entry of d.", "The remaining notes are on the crystal's structure and ground state.", "The crystal's relaxation moved far from the starting structure."]}, "run_times": {"this_property": ["r²SCAN DFPT Raman tensors and χ⁽²⁾ with their ground state (10 atoms, 4×4×4 k-mesh, 6×6×6 k-mesh for the density and further k-points of its own for the field's response): 11 min on 16 vCPUs (Intel Xeon)."]}}